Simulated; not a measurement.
{"step": "Si–O + H₂O → Si–OH + H–O", "site": "one of the stack's own Si–O bonds", "place": "1.3 Å into the amorphous SiO₂ from interface 1, GaN(1-100) under SiO₂", "stack": "SiO₂ on GaN(1-100)", "series": ["the reactions of one bond (at Si183–O208, one of the stack's own Si–O bonds) in a stack of SiO₂ on GaN(1-100), by the reagent"], "model": "The clean cell has 269 atoms and is 12.7 × 10.4 Å in the plane. It repeats 13 Å of GaN and 12 Å of amorphous SiO₂, with no vacuum. In the plane the GaN has r²SCAN's lattice constant (a = 3.184 Å). The film is one small, fully bonded network of about 2.2 g/cm³, which stands in for the glass. Each face has seven Ga–O and seven N–Si bonds to the film. The cell is one of 48 networks that were annealed by switching bonds under a model of springs, with four H atoms on chosen sorts of site. The learned potential PET-MAD relaxed the lowest, and r²SCAN chose among eight for a low energy, a clean gap, a small field in the channel and a usual density. The cell was aged until 47 anneals and pushes with PET-MAD proposed nothing that r²SCAN put 0.01 eV lower. r²SCAN then relaxed its atoms and its period. A real interface has many local structures, and this is only one.", "method": "Plane-wave PAW DFT in our DFT code, with waves that fade out about a cutoff of 510 eV and end at 561, the one k-point (¼, ¼, ¼) and 0.01 eV of Gaussian smearing. A model of springs sketched routes for this step, with its possible partners and the sides from which they meet. PET-MAD and another learned potential followed those, and proposed 3 routes. The meta-GGA r²SCAN took a single point at each one's top, and relaxed the ends of each, with all atoms free in a fixed lattice. It ran a climbing-image nudged elastic band of five inner images on 3 of them, and the one with about the lowest top is given, with a preference for the named bonds and for low ends. The screened hybrid HSE06 then relaxed that route's ends and band again. The values in the double range-separated hybrid HISS are single points on HSE06's structures. The values in r²SCAN+rVV10 and the GGA RPBE are single points on r²SCAN's structures. The periodic images of each stage's fitted dipole are removed by this study's own model of layered dielectrics. Every functional's start, top and end were solved with a search for lower electronic states. This is one step at one site of one model, and another mechanism can be lower. The energies have no vibrations, tunnelling or temperature.", "known_errors": "Against 10 measured activation energies of H₂'s reaction with dangling bonds and of the H's loss, with zero-point terms, HSE06 was 0.35 eV off on average (16% of their size). That missed our marks, but beat predicting no change between like cases. The others' mean misses were: HISS 0.36 eV (17%), r²SCAN 0.39 eV (18%). At the Si and Ge of a channel, its barriers counted from H₂ in the gas were on average 0.33 eV too low (21%), and its energies to free an H atom 0.48 eV too high (18%). Some of the measured barriers count from H₂ dissolved in the oxide, which could move that first error by 0.1 eV (6%) either way. Those are all in Si, SiGe, SiC or SiO₂, and no other material's, passivant's or step's energy was checked. In 162 cases drawn at random, a wider search from another seed found a top over 0.1 eV lower in r²SCAN for 11, by up to 1.05 eV (65% of its barrier). In 124 cases, VASP's r²SCAN barrier on the same structures differed by 0.01 eV on average (0.9%).", "notes": ["In HSE06 and r²SCAN the step between the relaxed ends differs from its name, as N155–Si169 also breaks, Si189–O270 also breaks and Si169–O200 also forms.", "In HSE06 and r²SCAN an atom over 5 Å away moves by over 0.4 Å between the ends, so the energies may include a change in the stack itself."], "conventions": "The reaction energy is the end's less the start's. Each is this route's own local minimum, with the reactants or the products side by side, and their lowest form can lie well under it. Atoms keep their numbers in the clean stack, but for added ones and the site's own H, which follow those, and z runs across the layers. Each near atom is given in one periodic image, so a bond may cross the cell's edge. An IAO charge is an atom's charge in our DFT code's intrinsic atomic orbitals.", "bonds_in_HSE06": {"broken": ["Ga145–O200", "N155–Si169", "Si183–O208", "Si189–O270", "O270–H272"], "formed": ["Ga145–O270", "Si169–O200", "Si183–O270", "O208–H272"]}, "barrier_eV": {"HSE06": 2.14, "HISS": 2.26, "r²SCAN": 2.15, "r²SCAN+rVV10": 2.14, "RPBE": 2.14}, "reverse_barrier_eV": {"HSE06": 2.47, "HISS": 2.87, "r²SCAN": 2.49, "r²SCAN+rVV10": 2.47, "RPBE": 1.99}, "reaction_energy_eV": {"HSE06": -0.33, "HISS": -0.6, "r²SCAN": -0.34, "r²SCAN+rVV10": -0.33, "RPBE": 0.15}, "eV over the neutral site alone and H₂O in the gas": {"start": {"HSE06": 0.07, "HISS": -0.01, "r²SCAN": -0.16, "r²SCAN+rVV10": -0.39, "RPBE": 0.57}, "top": {"HSE06": 2.22, "HISS": 2.25, "r²SCAN": 1.99, "r²SCAN+rVV10": 1.75, "RPBE": 2.71}, "end": {"HSE06": -0.25, "HISS": -0.61, "r²SCAN": -0.5, "r²SCAN+rVV10": -0.72, "RPBE": 0.71}}, "agreement_of_the_functionals": {"spread_of_the_barrier": "0.12 eV, or 6% of HSE06's barrier", "all_give_the_reaction_energy_one_sign": false}, "paths": {"HSE06": {"distance_along_it_angstrom": [0.0, 1.38, 3.98, 6.74, 8.48, 11.14, 14.09], "uncorrected_energy_eV": [0.0, 0.16, 0.38, 2.14, 2.0, 0.74, -0.31], "lengths_angstrom": {"Ga145–O200": [1.83, 1.83, 1.83, 1.81, 1.84, 3.12, 3.95], "Ga145–O270": [5.35, 5.33, 4.75, 4.08, 3.55, 2.02, 2.02], "N155–Si169": [1.86, 1.86, 1.86, 1.86, 1.86, 1.89, 3.07], "Si169–O200": [4.45, 4.45, 4.52, 4.35, 3.88, 2.17, 1.63], "Si183–O208": [1.62, 1.62, 1.62, 1.88, 2.25, 2.63, 3.22], "Si183–O270": [3.77, 3.78, 3.18, 1.77, 1.65, 1.7, 1.71], "Si189–O270": [2.08, 2.07, 2.95, 3.09, 2.78, 3.26, 3.87], "O208–H272": [3.29, 2.91, 2.68, 1.04, 0.97, 0.97, 0.96], "O270–H272": [0.97, 0.96, 0.96, 1.44, 2.43, 3.57, 4.02]}}, "r²SCAN": {"distance_along_it_angstrom": [0.0, 1.49, 4.01, 6.67, 8.39, 11.0, 13.99], "uncorrected_energy_eV": [0.0, 0.11, 0.36, 2.15, 1.98, 0.82, -0.32], "lengths_angstrom": {"Ga145–O200": [1.83, 1.83, 1.83, 1.81, 1.84, 3.06, 3.95], "Ga145–O270": [5.35, 5.36, 4.69, 4.07, 3.59, 2.04, 2.03], "N155–Si169": [1.86, 1.86, 1.87, 1.86, 1.86, 1.89, 3.07], "Si169–O200": [4.45, 4.44, 4.53, 4.33, 3.88, 2.24, 1.63], "Si183–O208": [1.62, 1.62, 1.63, 1.88, 2.25, 2.62, 3.2], "Si183–O270": [3.77, 3.77, 3.09, 1.77, 1.65, 1.7, 1.71], "Si189–O270": [2.08, 2.09, 2.95, 3.08, 2.8, 3.25, 3.86], "O208–H272": [3.31, 3.13, 2.68, 1.05, 0.98, 0.97, 0.97], "O270–H272": [0.97, 0.97, 0.97, 1.42, 2.41, 3.56, 3.98]}}}, "hydrogen's_vibrations_in_r²SCAN": {"moving_atoms_with_all_others_held": ["H272"], "harmonic_modes_per_cm": {"start": [674, 1139, 3594], "top": [263, 1459, 2324], "end": [515, 931, 3574]}, "note": "The top's unstable mode needs atoms that are held here, so it isn't among these, and the top's zero-point term keeps a mode too many.", "zero_point_energy_to_add_eV": {"barrier": {"H": -0.084, "D": -0.06}, "reverse_barrier": {"H": -0.06, "D": -0.043}, "reaction_energy": {"H": -0.024, "D": -0.017}}}, "rates": {"about": "Estimates as (kT/h) exp(−barrier/kT), with any zero-point term above, and with no entropy or tunnelling. They are for atoms that already lie as at that end, so the supply of a reactant isn't in them. A barrier under 0.15 eV has none, nor has a path with no top between its ends, or an end that is held or that lies over a dip. The isotope ratio is from the harmonic partition functions of the modes above. An error of 0.1 eV is a factor of 18 at 125 °C, and of 6 at 400 °C.", "forward at 125 °C": {"log10_per_second": {"HSE06": -13.1, "HISS": -14.6, "r²SCAN": -13.2, "r²SCAN+rVV10": -13.1, "RPBE": -13.1}, "spread_in_decades": 1.5, "rate_over_that_with_D_for_every_moving_H": 1.9}, "forward at 400 °C": {"log10_per_second": {"HSE06": -2.2, "HISS": -3.1, "r²SCAN": -2.3, "r²SCAN+rVV10": -2.2, "RPBE": -2.2}, "spread_in_decades": 0.9, "rate_over_that_with_D_for_every_moving_H": 1.4}, "reverse at 125 °C": {"log10_per_second": {"HSE06": -17.6, "HISS": -22.7, "r²SCAN": -17.8, "r²SCAN+rVV10": -17.6, "RPBE": -11.5}, "spread_in_decades": 11.2, "rate_over_that_with_D_for_every_moving_H": 1.6}, "reverse at 400 °C": {"log10_per_second": {"HSE06": -4.9, "HISS": -7.9, "r²SCAN": -5.0, "r²SCAN+rVV10": -4.9, "RPBE": -1.3}, "spread_in_decades": 6.6, "rate_over_that_with_D_for_every_moving_H": 1.3}}, "electrons_in_HSE06": {"gap of GaN, eV": 3.21, "start": {"iao_charges": {"O270": -0.67, "H271": 0.41, "H272": 0.42, "Si183": 1.72, "O208": -0.9}}, "top": {"iao_charges": {"O270": -0.82, "H271": 0.4, "H272": 0.41, "Si183": 1.68, "O208": -0.76}}, "end": {"iao_charges": {"O270": -0.73, "H271": 0.44, "H272": 0.39, "Si183": 1.74, "O208": -0.83}}}, "ends_in_HSE06": {"start": [{"atom": "O270", "bonds_angstrom": {"H271": 0.964, "H272": 0.965, "Si189": 2.079}, "bond_angles_degrees": [105.3, 107.8, 117.4]}, {"atom": "H271", "bonds_angstrom": {"O270": 0.964}}, {"atom": "H272", "bonds_angstrom": {"O270": 0.965}}, {"atom": "Si183", "bonds_angstrom": {"O200": 1.598, "O212": 1.611, "O208": 1.616, "N148": 1.796}, "bond_angles_degrees": [99.3, 103.6, 107.2, 114.3, 115.7, 117.1]}, {"atom": "O208", "bonds_angstrom": {"Si189": 1.613, "Si183": 1.616}, "bond_angles_degrees": [134.7]}], "end": [{"atom": "O270", "bonds_angstrom": {"H271": 0.968, "Si183": 1.708, "Ga145": 2.022}, "bond_angles_degrees": [114.5, 120.8, 124.6]}, {"atom": "H271", "bonds_angstrom": {"O270": 0.968}}, {"atom": "H272", "bonds_angstrom": {"O208": 0.963}}, {"atom": "Si183", "bonds_angstrom": {"O200": 1.607, "O212": 1.61, "O270": 1.708, "N148": 1.761}, "bond_angles_degrees": [99.0, 105.7, 106.2, 111.6, 111.9, 121.5]}, {"atom": "O208", "bonds_angstrom": {"H272": 0.963, "Si189": 1.596}, "bond_angles_degrees": [120.8]}]}, "near_atoms_in_HSE06_angstrom": {"start": {"H272": [-1.94, 1.82, 0.51], "O208": [0.22, -0.19, -0.94], "O270": [-1.4, 1.02, 0.57], "Si183": [1.75, 0.19, -1.33], "Si189": [-1.23, 0.35, -1.39], "H271": [-1.81, 0.43, 1.21], "O211": [-0.88, -1.97, 1.44], "O212": [2.51, -0.48, -0.08], "O239": [-1.29, 1.93, -1.66], "O228": [1.07, -0.62, 2.33], "O252": [-2.65, -0.41, -1.03], "Si185": [2.42, -0.29, 1.54], "Si194": [-0.3, -1.31, 2.8], "O200": [2.08, 1.73, -1.56], "Si167": [-1.05, -3.16, 0.36], "O227": [-0.94, -2.88, -1.21], "N160": [-1.11, -0.43, -3.12], "N148": [2.09, -0.56, -2.93], "O245": [-1.46, -0.26, 3.26], "O201": [2.71, 1.28, 1.77], "O241": [0.36, 3.57, 1.64], "O216": [-1.42, 2.27, 3.12], "Ga143": [0.5, 0.12, -4.02], "Si166": [-1.05, 3.64, 2.43], "Si176": [-1.87, 1.07, 4.08], "N144": [0.52, 2.07, -4.1], "O224": [1.23, 4.45, -0.73], "Ga145": [2.1, 2.67, -3.13], "O249": [-2.17, 3.95, 1.34], "Ga131": [3.71, 0.13, -3.82], "N132": [3.69, 2.06, -4.06], "Si169": [5.92, -0.41, -0.95], "N155": [5.39, -0.51, -2.73]}, "top, those over 0.1 Å from the start": {"H272": [0.0, 0.0, 0.0], "O208": [0.02, -0.46, -0.93], "O270": [0.85, 1.1, 0.35], "Si183": [1.68, 0.41, -1.05], "Si189": [-1.3, 0.21, -1.68], "H271": [0.81, 2.02, 0.6], "O211": [-0.79, -1.95, 1.39], "O212": [2.5, -0.62, -0.09], "O239": [-1.15, 1.79, -1.66], "O228": [1.14, -0.68, 2.43], "O252": [-2.66, -0.3, -0.98], "O200": [2.23, 1.81, -1.61], "O227": [-1.12, -2.91, -1.25], "N160": [-1.15, -0.5, -3.25], "N148": [1.99, -0.48, -2.84], "O201": [2.94, 1.16, 1.78], "O241": [0.31, 3.56, 1.54], "O216": [-1.37, 2.18, 3.0], "O249": [-2.22, 4.03, 1.39], "Ga131": [3.65, 0.16, -3.75]}, "end, those over 0.1 Å from the start": {"H272": [-0.43, -0.81, 0.23], "O208": [-0.34, -0.01, -0.31], "O270": [2.19, 1.7, -1.51], "Si183": [2.71, 0.09, -1.33], "Si189": [-1.44, 0.34, -1.42], "H271": [1.92, 2.23, -0.74], "O211": [-0.73, -2.08, 1.46], "O212": [2.17, -0.56, 0.04], "O228": [1.0, -0.55, 2.49], "O252": [-2.92, -0.21, -0.98], "Si185": [2.35, -0.31, 1.65], "O200": [4.31, 0.15, -1.19], "Si167": [-1.14, -3.25, 0.39], "O227": [-1.12, -2.83, -1.15], "N148": [2.21, -0.54, -2.9], "O245": [-1.55, -0.39, 3.32], "O241": [0.32, 3.44, 1.56], "O216": [-1.45, 2.13, 3.06], "Ga143": [0.55, 0.13, -3.91], "Si166": [-1.09, 3.5, 2.37], "O224": [1.39, 4.29, -0.7], "Ga145": [2.14, 2.71, -3.27], "Ga131": [3.78, 0.11, -4.12], "Si169": [5.72, -0.24, -0.48], "N155": [5.35, -0.6, -3.51]}}, "other_routes_in_r²SCAN": ["Its top lies 0.00 eV over the given one's, and in it N148–Si183 also breaks and Si183–O208 doesn't change as named.", "Its top lies 0.00 eV over the given one's, and in it N155–Si169 also breaks, Si189–O270 also breaks and Si169–O200 also forms."], "run_times": ["r²SCAN relaxation in our DFT code (269 atoms): 61 s on 16 vCPUs (AMD EPYC).", "r²SCAN single point with a search for lower states in our DFT code, 4 runs (269 to 272 atoms): 144 to 356 s each on 16 vCPUs (AMD EPYC, Intel Xeon).", "sketches of the reaction's routes from a model of springs: 4 s on 2 vCPUs (AMD EPYC).", "searches for saddles and their ends with a learned potential, and not DFT (272 atoms): 107 s on one shared H100.", "r²SCAN single point in our DFT code, 3 runs (272 atoms): 54 to 104 s each on 16 vCPUs (AMD EPYC 9R45, Intel Xeon).", "r²SCAN relaxation of a reaction's end in our DFT code, 6 runs (272 atoms): 106 to 688 s each on 16 vCPUs (AMD EPYC, Intel Xeon, Intel Xeon 6975P-C).", "search of the reaction's routes with the learned potential PET-MAD (272 atoms): 1,116 s on 16 vCPUs (AMD EPYC).", "r²SCAN elastic band in our DFT code, 3 runs (272 atoms): 1,560 to 4,414 s each on 16 vCPUs (AMD EPYC, Intel Xeon, Intel Xeon 6975P-C).", "HSE06 relaxation in our DFT code (269 atoms): 459 s on 16 vCPUs (AMD EPYC).", "HSE06 single point with a search for lower states in our DFT code (269 atoms): 43 s on one H200.", "HSE06 relaxation of a reaction's end in our DFT code, 2 runs (272 atoms): 339 to 604 s each on 16 vCPUs (AMD EPYC).", "HSE06 elastic band in our DFT code (272 atoms): 5,153 s on 32 vCPUs (Intel Xeon).", "HSE06 single point with a search for lower states in our DFT code, 3 runs (272 atoms): 1,438 to 2,835 s each on 32 vCPUs (Intel Xeon).", "HISS single point with a search for lower states in our DFT code, 3 runs (272 atoms): 997 to 1,450 s each on 32 vCPUs (AMD EPYC, Intel Xeon).", "HISS single point with a search for lower states in our DFT code (269 atoms): 66 s on one H200.", "RPBE single point with a search for lower states in our DFT code, 4 runs (269 to 272 atoms): 110 to 495 s each on 16 vCPUs (AMD EPYC, AMD EPYC 9755, Intel Xeon).", "r²SCAN+rVV10 single point with a search for lower states in our DFT code, 4 runs (269 to 272 atoms): 142 to 309 s each on 16 vCPUs (AMD EPYC, Intel Xeon, Intel Xeon 6975P-C).", "r²SCAN displacements of hydrogen in our DFT code, 3 runs (272 atoms): 213 to 356 s each on 16 vCPUs (AMD EPYC, AMD EPYC 9755, Intel Xeon)."]}